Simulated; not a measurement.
{"formula": "NbZn4", "space_group": "Imma", "property": "electric field gradients and quadrupole couplings", "method": {"name": "r²SCAN", "program": "dft", "known_error": "In our tests on 74 crystals, 83 quadrupole couplings of various elements lay typically 10% from the measured ones, and within 25% four times in five, though small ones can be far off."}, "notes": ["The gradients are for atoms at rest. Vzz is the tensor's principal value of largest size. A coupling is the size of eQVzz/h, for the isotope's tabulated quadrupole moment Q (Stone, IAEA, INDC(NDS)-0833, 2021). A site's number counts its element's sites in the structure's order."], "caution": "Some of these results are doubtful; see the notes after them.", "structure": {"cell": {"a": 4.103, "b": 5.582, "c": 12.924}, "sites": [["Nb", "4e", 0, 0.25, 0.3982], ["Zn", "4a", 0, 0, 0], ["Zn", "4e", 0, 0.25, 0.6125], ["Zn", "8h", 0, 0.008, 0.1992]], "relaxed_in": "r²SCAN", "starting_structure": "a calculated one from the Alexandria database"}, "values": {"sites": {"Nb": {"Vzz_1e21_V_per_m2": -5.42, "asymmetry": 0.1, "Vzz_axis": "along b (towards a neighbouring Zn)", "isotope": "93Nb", "quadrupole_coupling_size_MHz": 41.9, "highest_NQR_line_MHz": 6.98}, "Zn1": {"Vzz_1e21_V_per_m2": 5.8, "asymmetry": 0.17, "isotope": "67Zn", "quadrupole_coupling_size_MHz": 17.1, "highest_NQR_line_MHz": 5.1}, "Zn2": {"Vzz_1e21_V_per_m2": -6.05, "asymmetry": 0.85, "isotope": "67Zn", "quadrupole_coupling_size_MHz": 17.8, "highest_NQR_line_MHz": 4.83}, "Zn3": {"Vzz_1e21_V_per_m2": 6.06, "asymmetry": 0.24, "isotope": "67Zn", "quadrupole_coupling_size_MHz": 17.9, "highest_NQR_line_MHz": 5.3}}}, "ground_state": {"method": "r²SCAN", "program": "dft", "energy_above_hull_meV_per_atom": 69, "magnetic_order": "none"}, "notes_on_the_results": {"notes": ["By Löwdin's projections, Nb's d orbitals hold 5.33 electrons, and dxy + dx²−y² − (dxz + dyz)/2 − dz² is −0.11, with z along the axis of Vzz. These counts move charge from anions to cations, so they compare only between sites with like neighbours, and to about 0.03 electron. A positive imbalance makes Vzz more positive, but uneven p orbitals, which aren't counted, often outweigh it.", "At Zn1, Zn2 and Zn3, a coarser mesh of k-points may change the gradient by up to a quarter, or by 0.04 × 10²¹ V/m² where it is small.", "Where the asymmetry is near 1, Vzz's sign and axis say little."]}, "run_times": {"this_property": ["r²SCAN single point with electric field gradients, 2 runs (10 atoms): 13 s (1,296 k-points) and 24 s (3,000 k-points) on 16 vCPUs (AMD EPYC).", "r²SCAN single point (10 atoms, 576 k-points): 37 s on 4 vCPUs (Intel Xeon).", "Together these used 12 vCPU-minutes."]}}